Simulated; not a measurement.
{"formula": "Ir2FeSi", "space_group": "P4/mmm", "property": "Bader charges", "method": {"name": "r²SCAN, with Bader's analysis of the density", "program": "our DFT code", "known_error": "In our tests on over 100 crystals, our DFT code's and VASP's mean charges of an element differed by 0.01 e in the median, and by about 0.3 e at most, in perchlorates, where our DFT code's match a calculation with all the electrons."}, "notes": ["A Bader charge is not an oxidation state: in a salt it's usually smaller, and in an alloy it also counts how the atoms share the space.", "Our own script averages the atoms' charges, and gives any maximum of the density on a bond between two like atoms of a non-metal or metalloid to those atoms.", "Electrons between the atoms, as in an electride, count as an atom's unless the density has a maximum there.", "The values leave out spin–orbit coupling.", "The remaining notes are on the crystal's structure and ground state.", "r²SCAN puts the magnetic metals Cr, Fe and Co too low in energy beside many of their compounds, so one that has been made can seem unstable, most of all where that element is among its competing phases.", "r²SCAN can give a metal moments that are too large, or that the real one lacks, and can choose the wrong order."], "values": {"mean_charges_e": {"Ir": -1.22, "Fe": 0.74, "Si": 1.69}, "mean_basin_volumes_Å3": {"Ir": 17.9, "Fe": 10.6, "Si": 6.7}}, "structure": {"cell": {"a": 2.826, "c": 6.644}, "sites": [["Ir", "2g", 0, 0, 0.2809], ["Fe", "1c", 0.5, 0.5, 0], ["Si", "1d", 0.5, 0.5, 0.5]], "relaxed_in": "r²SCAN", "starting_structure": "a calculated one from the Alexandria database"}, "ground_state": {"method": "r²SCAN", "program": "our DFT code", "energy_above_hull_meV_per_atom": 77, "magnetic_order": "antiferromagnetic"}, "run_times": {"this_property": ["Our DFT code, r²SCAN single point with Bader charges (8 atoms, 900 k-points, spin-polarised): 50 s on 4 vCPUs (AMD EPYC)."]}}